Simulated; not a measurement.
{"formula": "Ca2Cu4GeSi3", "space_group": "P-4m2", "property": "band gap", "method": {"name": "HSE06, without phonons or spin–orbit coupling", "program": "dft", "known_error": "In our tests HSE06 closed several narrow gaps, of up to 0.3 eV, and an optical one of 0.75 eV. A zero can also be false where the real crystal has a lower symmetry."}, "values": {"band_gap_eV": 0.0}, "structure": {"cell": {"a": 4.037, "c": 10.03}, "sites": [["Ca", "2g", 0, 0.5, 0.2444], ["Cu", "1a", 0, 0, 0], ["Cu", "1b", 0.5, 0.5, 0], ["Cu", "2g", 0, 0.5, 0.6376], ["Ge", "1c", 0.5, 0.5, 0.5], ["Si", "1d", 0, 0, 0.5], ["Si", "2g", 0, 0.5, 0.8724]], "relaxed_in": "r²SCAN", "starting_structure": "a calculated one from the Alexandria database"}, "ground_state": {"method": "r²SCAN", "program": "dft", "energy_above_hull_meV_per_atom": 64, "band_gap_eV": 0.0, "magnetic_order": "none"}, "run_times": {"this_property": ["HSE06 single point with band energies (10 atoms, 147 k-points, bands at 10 k-points): 41 s on 16 vCPUs (Intel Xeon)."]}}